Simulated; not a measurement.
{"formula": "MnCl2", "space_group": "R-3m", "property": "magnetocrystalline anisotropy and orbital moments", "method": {"name": "r²SCAN with spin–orbit coupling, in the projected form, by second variation", "program": "dft", "known_error": "On insulators with first-row d³ or high-spin d⁵ ions in our tests, it missed the measured anisotropy by up to 0.35 meV per magnetic atom. On eight of those in the DFT code, second variation missed by up to 0.13 meV, which was half of that crystal's measured value, and gave the wrong sign for one with a tiny anisotropy. r²SCAN has no unique form for spins that can tilt. On 60 random magnets with small cells, in the DFT code but with older PAW data and coarser k-meshes, the spin–orbit part in its multicollinear form, which we trust less, differed from the projected form's by a median of 21%, and had the other sign for 6. In the projected form, second variation came within 10% of self-consistent runs for 56 of the 58 of those that had both."}, "notes": ["The anisotropy is for 0 K, and includes the dipolar energy. We haven't tested the orbital moments against measurements.", "The remaining notes are on the crystal's structure and ground state.", "In our tests on five chlorides and bromides, the gap in r²SCAN with a U was up to 1.5 eV too narrow.", "r²SCAN+U+rVV10 can choose the wrong magnetic order, or give one to a crystal that really has none."], "caution": "Some of these results are doubtful; see the notes after them.", "structure": {"cell": {"a": 3.692, "c": 17.423}, "sites": [["Mn", "3a", 0, 0, 0], ["Cl", "6c", 0, 0, 0.2536]], "relaxed_in": "r²SCAN+U+rVV10 (U = 1.7 eV on Mn)", "starting_structure": "a calculated one from the Materials Project"}, "values": {"anisotropy_constant_MJ_per_m3": -0.46, "anisotropy_energy_meV_per_magnetic_atom": -0.2, "easy_plane_at_right_angles_to": "c", "direction_is_clear_of_the_known_error": false, "orbital_moments_μB": {"spins along c": {"Mn": 0.005}, "spins along a": {"Mn": 0.004}}}, "ground_state": {"method": "r²SCAN+U+rVV10", "program": "dft", "energy_above_hull_meV_per_atom": 0, "magnetic_order": "antiferromagnetic"}, "notes_on_the_results": {"notes": ["In the calculated order, spins are parallel out to 3.69 Å, and opposed in all of the Mn–Mn pairs at 6.19 Å and in none at 6.40 Å. The real crystal's pattern can be another.", "Spin–orbit coupling is added to the collinear state by second variation. In r²SCAN the spin moments within atomic spheres are Mn ±4.47, Cl ±0.10 μB. This calculation leaves out the U, so its moments and gap differ from the ground state's. Without spin–orbit coupling, and on a rough k-mesh, the gap is about 2.9 eV.", "The spins come out lying in the plane at right angles to c. Along c they cost 0.196 meV per magnetic atom more, so K = −0.46 MJ/m³. In our tests on insulators semilocal functionals have missed by as much as this K, so which direction is easiest is in some doubt.", "In meV per magnetic atom, the energy along a less that along c is made of +0.013 from spin–orbit coupling in second variation and −0.209 from the dipolar fields between the atoms (without a sample's shape). Half the change in each element's spin–orbit energy is Mn +0.007, Cl +0.006. That splits what two elements cause together equally between them, and would add up to the first part if second order were exact.", "Orbital moments are means over a site's atoms, projected on orthogonalised (Löwdin) atomic orbitals, in second variation, and positive where parallel to the atom's spin.", "The dipolar part is summed over the spin density of the run without spin–orbit coupling. It leaves out each atom's field on itself, taking an atom to be all the points that lie nearest to it. With touching spheres as the atoms, it would be −0.207 meV per magnetic atom, in place of −0.209.", "In its projected form, r²SCAN sees the spin density only along the direction that is being tested, so a tilt of the spins away from that direction has no exchange field.", "The finest k-mesh has 800 points, with a smearing of 0.05 eV. The directions are compared by their free energies at that smearing. The PAW data and the cutoff, of 528 eV, are the defaults of the DFT code."]}, "run_times": {"this_property": ["r²SCAN single point (6 atoms, 100 k-points, spin-polarised): 10 s on 4 vCPUs (Intel Xeon).", "NumPy and SciPy, dipolar sum over the spin density: 3 s on 4 vCPUs (Intel Xeon).", "r²SCAN single point with force-theorem magnetic anisotropy, continued from the converged state, 2 runs (6 atoms, 100 k-points, spin-polarised): 27 s and 57 s (800-point k-mesh for the non-self-consistent bands) on 4 vCPUs (Intel Xeon).", "Together these used 6.5 vCPU-minutes."]}}